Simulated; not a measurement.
{"formula": "Ir4Zn2SnGe", "space_group": "P4/mmm", "property": "Mössbauer parameters", "of": {"nucleus": "119Sn"}, "method": {"name": "r²SCAN", "program": "dft", "known_error": "In our tests its isomer shifts missed 27 measured ones by 0.12 mm/s on average, and its splittings were typically a quarter off, and too large for tin(II)."}, "notes": ["The parameters are for atoms at rest. Velocities are for the γ ray of 23.87 keV. The splitting has the sign of eQVzz, for the excited level's tabulated quadrupole moment Q of −132 mb (Stone, IAEA, INDC(NDS)-0833, 2021).", "The isomer shift is against CaSnO₃ or SnO₂, from the density at the nucleus by a straight line that is fitted to the measured shifts of 27 sites. How well it ranks similar crystals hasn't been tested.", "Spin–orbit coupling is left out, which can move the gradients at and beside Ir and Sn. In our tests it moved some heavy elements' by next to nothing, and Bi's in Bi₂Se₃ by over half."], "structure": {"cell": {"a": 4.161, "c": 6.707}, "sites": [["Ir", "4i", 0, 0.5, 0.2324], ["Zn", "1a", 0, 0, 0], ["Zn", "1d", 0.5, 0.5, 0.5], ["Sn", "1b", 0, 0, 0.5], ["Ge", "1c", 0.5, 0.5, 0]], "relaxed_in": "r²SCAN", "starting_structure": "a calculated one from the Open Quantum Materials Database"}, "values": {"sites": {"Sn": {"isomer_shift_mm_per_s": 1.0, "quadrupole_splitting_mm_per_s": 0.43, "Vzz_1e21_V_per_m2": -5.14, "asymmetry": 0, "Vzz_axis": "along c"}}}, "ground_state": {"method": "r²SCAN", "program": "dft", "energy_above_hull_meV_per_atom": 82, "magnetic_order": "none"}, "notes_on_the_results": {"notes": ["By Löwdin's projections, Sn's valence shell holds 1.36 s and 3.01 p electrons, of which the p orbital along the axis of Vzz holds 1.02 electrons, and the two across it 1.00 each on average. These counts move charge from anions to cations, so they compare only between sites with like neighbours, and to about 0.03 electron. In our tests an imbalance of under 0.2 electron followed the gradient poorly. In a few test crystals an s electron was worth about +3.6 mm/s of shift, and a p electron −0.4."]}, "run_times": {"this_property": ["r²SCAN single point with electric field gradients (8 atoms, 3,468 k-points): 18 s on 16 vCPUs (AMD EPYC).", "r²SCAN single point with electric field gradients (8 atoms, 1,620 k-points): 34 s on 4 vCPUs (AMD EPYC).", "r²SCAN single point (8 atoms, 720 k-points): 24 s on 4 vCPUs (AMD EPYC).", "Together these used 8.7 vCPU-minutes."]}}